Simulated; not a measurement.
{"formula": "NaTl2Br3", "space_group": "Immm", "property": "relaxed structure and formation energy", "method": {"name": "r²SCAN+rVV10", "program": "our DFT code"}, "notes": ["A learned potential took the relaxation's first steps, and DFT finished it. No distortion of lower symmetry was looked for, except any that an order of spins or orbitals brings, so the crystal may be unstable against one.", "The values with spin–orbit coupling rest on a further run, with no atom moved. All the others leave it out. In our tests on six compounds, our DFT code and VASP differed by 0.01 eV per atom on average in the coupling's effect on the formation energy.", "The hull is built from a list of measured and predicted phases of these elements, in the same method. Most of those were relaxed by a learned potential and then loosely by DFT, which in a few left the potential's cell as it was.", "Without spin–orbit coupling, which lowers free atoms of Tl, Pb, Bi and Po, the cohesive energy is too high.", "A label such as Br1 counts that element's sites, in the structure's order.", "The formation energy is relative to bcc Na, hcp Tl and solid Br₂.", "Our list of phases has no other structure of this formula, so none was compared.", "Without spin–orbit coupling, the gap in r²SCAN+rVV10 of a halide of Tl or Pb is typically about 10% too narrow.", "With spin–orbit coupling a gap in r²SCAN+rVV10 is usually too narrow, so it needn't be nearer the real one than the gap without."], "values": {"formation_energy_eV_per_atom": -1.199, "energy_above_hull_meV_per_atom": 37, "cohesive_energy_eV_per_atom": 2.91, "band_gap_eV": 2.57, "gap_is_direct": false, "least_direct_gap_eV": 2.92, "density_g_per_cm3": 5.73, "volume_Å3_per_atom": 32.42, "magnetic_order": "none", "formation_energy_with_spin_orbit_eV_per_atom": -1.143, "band_gap_with_spin_orbit_eV": 2.34, "least_direct_gap_with_spin_orbit_eV": 2.69, "dimensions_of_bonding": 3, "is_polar": false, "nearest_neighbours_Å": {"Na–Br": 2.94, "Tl–Br": 3.23}, "neighbours": {"Na": "6 Br (4 at 2.94 and 2 at 3.21 Å) [NaBr₆ octahedron, angles 85 to 95°]", "Tl": "6 Br (4 at 3.23 and 2 at 3.39 Å) [TlBr₆ octahedron, angles 79 to 98°]", "Br1": "2 Na at 3.21 Å and 4 Tl at 3.23 Å", "Br2": "2 Na at 2.94 Å and 4 Tl (2 at 3.23 and 2 at 3.39 Å)"}, "lowest_mixture_of_other_formulas": [{"formula": "TlBr", "space_group": "Pm-3m", "share_of_atoms": 0.667, "formation_energy_eV_per_atom": -0.954, "structure_is_from": "the Materials Project"}, {"formula": "NaBr", "space_group": "Fm-3m", "share_of_atoms": 0.333, "formation_energy_eV_per_atom": -1.8, "structure_is_from": "the Materials Project"}], "energy_above_that_mixture_meV_per_atom": 37}, "structure": {"cell": {"a": 4.333, "b": 6.415, "c": 13.996}, "sites": [["Na", "2a", 0, 0, 0], ["Tl", "4i", 0, 0, 0.3285], ["Br", "2d", 0.5, 0, 0.5], ["Br", "4j", 0.5, 0, 0.1423]], "relaxed_in": "r²SCAN+rVV10", "before_relaxation": {"source": "a calculated one from the Alexandria database", "space_group": "Immm", "cell": {"a": 4.506, "b": 6.573, "c": 14.061}, "sites": [["Na", "2a", 0, 0, 0], ["Tl", "4i", 0, 0, 0.3305], ["Br", "2d", 0.5, 0, 0.5], ["Br", "4j", 0.5, 0, 0.1441]]}}, "notes_on_the_results": {"notes": ["Through its 6 Br, Na shares edges with 2 Na and 10 Tl, and corners with 2 Na (Na–Br–Na 180°) and 4 Tl. Through its 6 Br, Tl shares edges with 5 Na and 7 Tl, and corners with 2 Na and 4 Tl (Tl–Br–Tl 165 to 180°).", "The relaxed crystal is itself among the listed phases, one from Alexandria.", "No moments survive from a start with parallel spins.", "The band gap is indirect, from a point near k = (0, 0.54, 0) to the zone-boundary point k = (0.5, 0.5, 0). The least direct gap lies at the zone-boundary point k = (0.5, 0.5, 0). Here k is in the reciprocal axes of the conventional cell."], "on_the_method": {"known_error": "On compounds with a large volume per atom in our tests, it missed measured formation enthalpies by 0.06 eV per atom and volumes by 1.7% on average. Its competing phases and elements may have used any of our builds. Put on one zero, their energies agreed within 0.13 meV per atom in nine of ten, but about one magnetic run in fifty ended in another state."}}, "run_times": {"relaxation_and_ground_state": ["The learned potential PET-MAD, first guess at the structure, which DFT may not use (6 atoms): 13 s on 4 vCPUs (AMD EPYC).", "Our DFT code, r²SCAN+rVV10 single point, 2 runs (6 atoms): 5 s (36 k-points) and 8 s (48 k-points, spin-polarised) on 4 vCPUs (Intel Xeon).", "Our DFT code, r²SCAN+rVV10 relaxation (6 atoms, 48 k-points, 7 steps): 15 s on 4 vCPUs (Intel Xeon).", "Our DFT code, r²SCAN+rVV10 relaxation (6 atoms, 192 k-points, 3 steps): 5 s on 16 vCPUs (AMD EPYC).", "Our DFT code, r²SCAN+rVV10 single point with band energies, 2 runs (6 atoms, 48 k-points): 7 s (bands at 35 k-points) and 9 s (bands at 78 k-points) on 4 vCPUs (Intel Xeon).", "Our DFT code, r²SCAN+rVV10+SOC single point with band energies (6 atoms, 36 k-points, bands at 11 k-points): 11 s on 4 vCPUs (Intel Xeon).", "Our DFT code, r²SCAN+rVV10+SOC single point with band energies (6 atoms, 36 k-points, with a search for the band edges over many further k-points): 6 s on 16 vCPUs (Intel Xeon).", "Together these used 7.5 vCPU-minutes."]}}